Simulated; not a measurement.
{"formula": "TaV2", "space_group": "Fd-3m", "property": "relaxed structure and ground state", "method": {"name": "rVV10", "program": "VASP 6.6.1", "in_general": "The crystal is relaxed with density functional theory in VASP, a plane-wave PAW code, using rVV10, a nonlocal van der Waals functional, with spin. DFT starts from a learned potential's guess (PET-MAD or PET-OMat) where that lies near the starting structure, and from the starting structure too where the guess goes far. A few collinear magnetic orders are tried wherever a moment survives, and the relaxation keeps the starting symmetry unless such an order lowers it. All this is at 0 K, for perfectly ordered crystals, without zero-point energy, spin–orbit coupling or a Hubbard U. VASP gives the energies, forces and stresses, and our own optimiser moves the atoms and the cell, with the stress corrected for the finite cutoff."}, "structure": {"origin_choice": 2, "cell": {"a": 7.162}, "sites": [["Ta", "8a", 0.125, 0.125, 0.125], ["V", "16d", 0.5, 0.5, 0.5]], "relaxed_in": "rVV10", "starting_structure": "a measured one from the Crystallography Open Database", "before_relaxation": {"space_group": "Fd-3m", "origin_choice": 2, "cell": {"a": 7.16}, "sites": [["Ta", "8a", 0.125, 0.125, 0.125], ["V", "16d", 0.5, 0.5, 0.5]]}}, "values": {"volume_Å3_per_atom": 15.31, "density_g_per_cm3": 10.23, "formation_energy_eV_per_atom": -0.11, "band_gap_eV": 0.0, "magnetic_order": "none"}, "measured": ["Measured at an unlisted temperature: a = 7.160 Å (Vestnik Moskovskogo Universiteta, Khimiya 11, 696, 1970; COD 1527465). The relaxed volume is 0.1% larger."], "notes_on_the_results": {"notes": ["Relaxed TaV₂: space group Fd-3m, 6 atoms in the primitive cell, 15.31 Å³ per atom, 10.23 g/cm³", "Neighbours: Ta has 12 V at 2.97 Å and 4 Ta at 3.10 Å. V has 6 V at 2.53 Å and 6 Ta at 2.97 Å [icosahedron].", "Formation energy: −0.110 eV per atom, from bcc Ta (space group Im-3m) and bcc V (space group Im-3m).", "Magnetism: no moments. No lower state came from starting with parallel or opposed spins. The first, coarse run had moments, which died in the relaxation.", "Band gap (rVV10): none, so it is a metal. The density of states at the Fermi level, averaged over about 0.1 eV, is 1.81 per eV per atom."]}, "run_times": {"this_calculation": ["VASP, rVV10 single point, 12 runs: from 26 s (6 atoms, 8×8×8 k-mesh, light settings) to 5.2 min (12 atoms, 256 k-points, spin-polarised, light settings) on 16 vCPUs, summing to 17 min.", "The learned potential PET-OMat, finite-difference Hessian to precondition DFT's relaxation, 2 runs (6 atoms): 7 to 9 s each on 4 vCPUs (Intel Xeon).", "VASP, rVV10 relaxation, 2 runs (6 atoms, 6×6×6 k-mesh, spin-polarised, 3 steps): 2.7 to 2.8 min each on 16 vCPUs (AMD EPYC).", "VASP, rVV10 single point with band energies (6 atoms, 8×8×8 k-mesh, bands at 68 k-points): 84 s on 16 vCPUs (Intel Xeon).", "Together these used 6.3 vCPU-hours."]}}